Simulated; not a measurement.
{"formula": "YIr2", "space_group": "Fd-3m", "property": "surface energy and work function", "of": {"face": "(1 0 0)", "terminations": ["2 Ir, with Y at 0.94 Å beneath it as cut", "Y, with 2 Ir at 0.94 Å beneath it as cut"]}, "method": {"name": "r²SCAN on a slab", "program": "dft", "known_error": "In our r²SCAN tests, work functions were 0.2 eV too low on average and up to 0.7 (37 faces of 16 crystals), and five elements' mean surface energies within 21% of measurement; compounds' are untested."}, "notes": ["The surface stress is rough: in our test on one face of a metal, it went from 0.8 to 1.9 N/m with the mesh and the thickness.", "The cut breaks 35.2 Y–Ir (3.13 Å), 14.1 Ir–Ir (2.67 Å) and 7.0 Y–Y (3.26 Å) bonds per nm², for the two new faces together.", "The slab's two sides differ, so its energy and stress are their means, and any pair of numbers is in the order of the terminations.", "The slab is bare and stoichiometric. A learned potential (PET-OMat) chose its cut and starting positions, from which r²SCAN relaxed it, with its middle held. A reconstruction may have been missed, and no other thickness was tried.", "The values leave out spin–orbit coupling."], "caution": "The crystal's structure or ground state is in some doubt; see the notes after the results.", "structure": {"origin_choice": 2, "cell": {"a": 7.539}, "sites": [["Y", "8a", 0.125, 0.125, 0.125], ["Ir", "16d", 0.5, 0.5, 0.5]], "relaxed_in": "r²SCAN", "starting_structure": "a measured one from the Crystallography Open Database", "slab": {"atoms": 24, "thickness_A": 15.1, "surface_cell": {"a": 5.33, "b": 5.33, "gamma": 90.0}}}, "values": {"mean_surface_energy_J_per_m2": 2.21, "work_function_eV": [4.64, 3.17], "mean_tensile_surface_stress_averaged_over_directions_N_per_m": 2.5, "outer_atoms_move_out_from_slab_middle_A": [{"Ir": -0.2}, {"Y": -0.14}]}, "ground_state": {"method": "r²SCAN", "program": "dft", "energy_above_hull_meV_per_atom": 0, "magnetic_order": "none"}, "notes_on_the_results": {"notes": ["Another cut of this face gives 2.16 J/m².", "Another cut of this face gives 2.11 J/m².", "The remaining notes are on the crystal's structure and ground state.", "Spin–orbit coupling takes the ground state's density of states at the Fermi level from 0.52 to 0.73 per eV per atom. So large a change may come from a sharp peak, and is then unreliable."]}, "run_times": {"this_property": ["The learned potential PET-OMat, first guess at the structure, which DFT may not use (6 atoms): 11 s on 4 vCPUs (Intel Xeon).", "The learned potential PET-OMat, screening and relaxations of candidate slabs, 4 runs (at most 112 atoms): from 33 s (1 face) to 2.3 min (7 faces) on 16 vCPUs, summing to 4.0 min.", "r²SCAN relaxation in a fixed cell, 4 runs (cell with vacuum): from 32 s (24 atoms, 49 k-points, 6 steps) to 92 s (48 atoms, 28 k-points, 5 steps) on 16 vCPUs, summing to 3.5 min.", "r²SCAN relaxation in a fixed cell, 2 runs (cell with vacuum, 6 steps): 2.4 min (30 atoms, 35 k-points) and 2.8 min (24 atoms, 49 k-points) on 4 vCPUs (Intel Xeon 6975P-C).", "r²SCAN relaxation in a fixed cell (48 atoms, 25 k-points, cell with vacuum, 6 steps): 5 s on one H100 GPU.", "r²SCAN single point, 3 runs (cell with vacuum): from 29 s (24 atoms, 121 k-points) to 2.1 min (48 atoms, 66 k-points) on 16 vCPUs (Intel Xeon), summing to 4.1 min.", "r²SCAN single point, 10 runs: from 39 s (6 atoms, 1,815 k-points) to 8.2 min (48 atoms, 66 k-points, cell with vacuum) on 4 vCPUs, summing to 34 min.", "Together these used 5.7 vCPU-hours and 5 s of an H100.", "These runs were for 7 cuts of its faces together."]}}